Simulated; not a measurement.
{"formula": "Y6Ru5Ag", "space_group": "Immm", "property": "relaxed structure and formation energy", "method": {"name": "r²SCAN", "program": "dft", "known_error": "On alloys and other crystals with few anions or none in our tests, it missed measured formation enthalpies by 0.05 eV per atom and volumes by 1.5% on average. Its competing phases and elements may have used any of our builds. Put on one zero, their energies agreed within 0.13 meV per atom in nine of ten, but about one magnetic run in fifty ended in another state."}, "notes": ["A learned potential took the relaxation's first steps, and DFT finished it. No distortion of lower symmetry was looked for, except any that an order of spins or orbitals brings, so the crystal may be unstable against one.", "The hull is built from a list of measured and predicted phases of these elements, in the same method. Most of those were relaxed by a learned potential and then loosely by DFT, which in a few left the potential's cell as it was.", "In our tests the cohesive energies of 22 transition metals missed by 0.4 eV per atom on average, and a compound carries its elements' errors in proportion.", "The states at the Fermi level are averaged over about 0.1 eV.", "A label such as Y1 counts that element's sites, in the structure's order.", "The formation energy is relative to hcp Y (ferromagnetic in r²SCAN, unlike the real metal; the moments lower that metal by about 40 meV per Y atom), hcp Ru and fcc Ag.", "Our list of phases has no other structure of this formula, so none was compared."], "structure": {"cell": {"a": 4.85, "b": 6.883, "c": 14.465}, "sites": [["Y", "4g", 0, 0.2386, 0], ["Y", "8l", 0, 0.256, 0.3291], ["Ru", "2b", 0, 0.5, 0.5], ["Ru", "4i", 0, 0, 0.1661], ["Ru", "4j", 0.5, 0, 0.3348], ["Ag", "2c", 0.5, 0.5, 0]], "relaxed_in": "r²SCAN", "before_relaxation": {"source": "a guess, made by putting other elements into another crystal's structure, and relaxing or resizing it with learned potentials", "space_group": "Immm", "cell": {"a": 4.833, "b": 6.879, "c": 14.423}, "sites": [["Y", "4g", 0, 0.2381, 0], ["Y", "8l", 0, 0.2558, 0.3294], ["Ru", "2b", 0, 0.5, 0.5], ["Ru", "4i", 0, 0, 0.1662], ["Ru", "4j", 0.5, 0, 0.3356], ["Ag", "2c", 0.5, 0.5, 0]]}}, "values": {"formation_energy_eV_per_atom": -0.329, "energy_above_hull_meV_per_atom": 21, "cohesive_energy_eV_per_atom": 5.25, "band_gap_eV": 0.0, "states_at_fermi_level_per_eV_per_atom": 0.52, "unenhanced_sommerfeld_coefficient_mJ_per_K2_per_mol_of_atoms": 1.24, "density_g_per_cm3": 7.89, "volume_Å3_per_atom": 20.12, "magnetic_order": "none", "dimensions_of_bonding": 3, "is_polar": false, "nearest_neighbours_Å": {"Y–Ru": 2.91, "Y–Ag": 3.02}, "neighbours": {"Y1": "6 Ru (2 at 2.91, 2 at 2.93 and 2 at 2.99 Å), 2 Ag at 3.02 Å and 6 Y (1 at 3.28, 4 at 3.46 and 1 at 3.60 Å)", "Y2": "7 Ru at 2.91 to 3.00 Å, 1 Ag at 3.04 Å and 6 Y at 3.34 to 3.52 Å", "Ru1": "8 Y (4 at 2.93 and 4 at 2.99 Å), 4 Ru at 3.41 Å and 2 Ag at 3.44 Å", "Ru2": "8 Y (2 at 2.91, 2 at 2.94 and 4 at 2.95 Å) and 6 Ru (2 at 3.41 and 4 at 3.44 Å)", "Ru3": "8 Y (2 at 2.91, 2 at 2.99 and 4 at 3.00 Å), 2 Ag at 3.40 Å and 4 Ru at 3.44 Å", "Ag": "8 Y (4 at 3.02 and 4 at 3.04 Å) and 6 Ru (4 at 3.40 and 2 at 3.44 Å)"}, "lowest_mixture_of_other_formulas": [{"formula": "Y3Ru2Ag", "space_group": "P4/mmm", "share_of_atoms": 0.5, "formation_energy_eV_per_atom": -0.375, "structure_is_from": "Alexandria"}, {"formula": "Y3Ru2", "space_group": "I4/mmm", "share_of_atoms": 0.312, "formation_energy_eV_per_atom": -0.331, "structure_is_by_analogy": true}, {"formula": "YRu2", "space_group": "P6_3/mmc", "share_of_atoms": 0.188, "formation_energy_eV_per_atom": -0.314, "structure_is_from": "the Materials Project"}], "energy_above_that_mixture_meV_per_atom": 21}, "notes_on_the_results": {"notes": ["The relaxed crystal is itself among the listed phases, one built by analogy with a form of Sc₆Ru₅Ag.", "No lower state came from starting with parallel or opposed spins."]}, "run_times": {"relaxation_and_ground_state": ["The learned potential PET-MAD, first guess at the structure, which DFT may not use (12 atoms): 9 s on 4 vCPUs (Intel Xeon).", "r²SCAN single point, 8 runs (12 atoms): from 12 s (144 k-points, light settings) to 23 s (135 k-points, spin-polarised, light settings) on 4 vCPUs (AMD EPYC), summing to 2.5 min.", "r²SCAN single point, 5 runs: from 12 s (12 atoms, 432 k-points) to 35 s (24 atoms, 120 k-points, spin-polarised, light settings) on 16 vCPUs (AMD EPYC), summing to 1.9 min.", "r²SCAN relaxation (12 atoms, 160 k-points, 5 steps): 11 s on 16 vCPUs (AMD EPYC).", "r²SCAN single point with band energies (12 atoms, 192 k-points, bands at 175 k-points): 15 s on 16 vCPUs (AMD EPYC).", "Together these used 48 vCPU-minutes."]}}